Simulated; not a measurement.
{"property": "capture of carriers at a defect's level", "host": "monoclinic HfO₂", "formula": "HfO2", "space_group": "P2_1/c", "defect": "Al on a site of Hf next to Ta on a site of Hf", "symbol": "Al_Hf–Ta_Hf", "level": "(-1/-2)", "method": "Every value is calculated by DFT, and not measured, in our plane-wave PAW DFT code. Each is under its method's name: the screened hybrid HSE06; DD-r²SCAN, which is r²SCAN with a share of 1/ε∞ = 0.22 of unscreened exact exchange; the middle-range hybrid HISS; or plain r²SCAN, whose gap is too narrow. The cell has 144 sites, on r²SCAN's lattice, with one mean-value k-point and smooth cutoffs centred on 510 eV (HSE06 and HISS) and 540 eV (DD-r²SCAN and r²SCAN). Each charge's start came from a search of many sites, shapes and spins in r²SCAN and HSE06, on an earlier build. HSE06 relaxed those starts. To find two states that a downhill path joins, one charge's structure is then given the other charge and relaxed. Each method relaxed both states at those spins, and followed each along the line through the minima, with closed shells kept unpolarised. Lower electronic states were searched for at both minima's structures, and not at the other points. The points take a looser SCF tolerance than the default, which moved a test's energy by under 0.2 meV. Where the carrier leaves its orbital on the defect, the difference of the two curves is extended as a straight line. Levels have Kumagai and Oba's correction (Phys. Rev. B 89, 195205), and count from that method's own band edges. The ions beyond the cell are added, as a second vibration that a point charge displaces, to the relaxation energies, Huang–Rhys factors, light, barriers and cross-sections. Cross-sections follow Alkauskas, Yan and Van de Walle (Phys. Rev. B 90, 075202), on each method's anharmonic curves. All take HSE06's electron–phonon coupling with the bands within 26 meV of the edge, uncorrected for the cell's charge, and a point charge's Sommerfeld factor at HSE06's harmonic mean mass. That analysis is by our own code. There is no spin–orbit coupling, dispersion term, vibrational entropy or narrowing of the gap by vibrations.", "lab_check": {"result": "This kind missed most of the marks that were set before it was compared with measurements. Only its levels passed. The figures are HSE06's, mostly for Si, Ge and GaN, and no gate oxide or silicon nitride was checked.", "levels": "Passed in HSE06 and DD-r²SCAN, and missed in the other two. 55 of 57 were found, and missed by 0.13 eV on average (10% of the gap), and by up to 0.67. DD-r²SCAN's missed by 0.13, HISS's by 0.18 and r²SCAN's by 0.28. Differences within a host missed by 0.14 eV, which is 90% of their mean size, though those over 0.2 eV had the right sign in 93% of pairs. The only three in oxides (Ga₂O₃ and ZnO) were all about 0.4 eV too shallow (34 to 71% of their depth). HSE06's gaps of GaN and AlN are 8% too narrow, and the other hybrids' 5 to 16% too wide. Oxides' gaps may be further off.", "relaxation_energies": "Missed. 20 were too large by 0.17 eV on average (53% of the measured mean), as an offset and not a factor, and the other hybrids' were larger still. In GaN about 0.07 eV of that comes from how the measured ones are defined. Changes within a host were good to 28%, and those over 0.1 eV had the right sign in 96% of pairs. Ten phonon energies were 37% too low, largely as they leave out the ions beyond the cell.", "light": "Missed. All 16 energies were too low, by 0.45 eV on average (17%; DD-r²SCAN's missed by 12% and HISS's by 11%) and by up to 1.3 in ZnO, though changes over 0.2 eV within a host all had the right sign. Ten widths in GaN were within 11% on average, but their order was unreliable.", "cross_sections": "Missed badly. 30 of 44 got a value. The 16 that release under three times their relaxation energy were off by a median factor of 10, and by up to 10⁵. The other 14 were off by a median factor of about 6,000, and by up to 10¹⁰ or more, nearly all too low, as were all 7 at attractive centres.", "barriers": "Missed. The cross-sections' own had a value for only 11, which missed by 0.02 eV on average, or as much as their size. Of the 16 classical barriers on the curves, 8 were under 0.1 eV, and the rest were 0.12 to 2.3 eV. So a high barrier or a small cross-section here doesn't show that the real capture is slow."}, "known_error": "A random sample, of 69 levels of 25 defects, was repeated in HSE06 in a cell about twice as large, at one k-point. In gaps over 2 eV the levels moved by 0.3% of the gap on average, the relaxation energies by 1.5% of their mean and the barriers by 5% of theirs. In narrower gaps those were 1.3%, 7% and 27%, the last mostly in a few cases. Cross-sections typically moved under twofold, but at worst by over 10⁵ (in Ge). By the later, fuller set of those repeats, about one in nine distances between the minima, and one in seven Huang–Rhys factors, moved by 10% or more. Searching 26 crossings in all coordinates changed their barriers by about 20% of their mean, and lowered 5 by over 0.1 eV. In a small cell, VASP's HSE06 repeated 172 sums of the two relaxation energies to 0.3% of their mean in the wider gaps, and to 0.5% in the narrower. In one more it ended in another electronic state, and was 55% higher. A barrier that rests on an extended curve is rough. Searching 61 defects again, with three times the random moves, found a lower state at 7 of their 183 stable charges (4%).", "definitions": "Q is the mass-weighted distance along the straight line from the higher charge's minimum (x = 0) to the lower's (x = 1). A charge's relaxation energy is its energy at the other's structure above its own minimum. Its phonon energy is from the cell's curvature along Q about that minimum, and its Huang–Rhys factor counts the phonons in its relaxation. A barrier on the curves is the least classical energy at which the two states meet, with the carrier at its band's edge. Tunnelling or a crossing off the line can make a real activation energy far lower, and a repulsive centre's field adds to it. Marcus's is (released − λ)²/4λ, for the mean relaxation energy λ, where the two are within twofold. A capture is inverted if it releases more than the final charge's relaxation energy. Light's energies are vertical ones, between the level and that band's edge. They're given where they lie in the gap and both charges keep the carrier on the defect, and don't show that it glows. A width is at half height, for a Gaussian. It takes one vibration along the line for all those in the cell, and so is narrower than they would give wherever soft and stiff ones both take part. A cross-section is for direct capture by many phonons alone, into one final structure, and is the coefficient over √(3kT/m), with the density-of-states mass. It leaves out capture through excited or hydrogen-like states, other vibrations, Auger capture and light, so a real one can be far larger. The carrier is taken to be in its band, though many oxides trap holes by themselves. A host's atom between the sites, with an empty site beside it, has sometimes just swung aside by about 1 Å, with its bonds whole. A small v is a vacancy.", "notes_with_values_in_HSE06_unless_they_name_another_method": ["In this host HSE06 traps a hole with no defect, about 0.11 eV from its band's edge. So a defect binds one only by as much as its level is deeper than that.", "Some of these results are doubtful; see the notes after them."], "band_gap_eV": {"HSE06": 5.72, "DD-r²SCAN": 6.58, "HISS": 6.58, "r²SCAN": 4.59}, "level_above_valence_band_eV": {"HSE06": 5.33, "DD-r²SCAN": 5.72, "HISS": 5.98, "r²SCAN": 4.48}, "distance_between_the_minima_u½Å": {"HSE06": 1.52, "DD-r²SCAN": 1.51, "HISS": 1.56, "r²SCAN": 1.47}, "longest_move_of_an_atom_Å": {"HSE06": 0.1, "DD-r²SCAN": 0.1, "HISS": 0.1, "r²SCAN": 0.1}, "part_of_each_relaxation_energy_from_ions_beyond_the_cell_eV": 0.28, "states": [{"charge": -1, "net_spin_μB": 1, "structure_in_HSE06": "One Al lies on a 7-fold site of Hf, with 6 O at 1.85 to 2.14 Å. One Ta lies on a 7-fold site of Hf, with 7 O at 2.04 to 2.22 Å. Those two atoms are 3.35 Å apart.", "relaxation_energy_eV": {"HSE06": 0.83, "DD-r²SCAN": 0.89, "HISS": 0.93, "r²SCAN": 0.75}, "phonon_energy_meV": {"HSE06": 45, "DD-r²SCAN": 48, "HISS": 48, "r²SCAN": 42}, "Huang_Rhys_factor": {"HSE06": 16.0, "DD-r²SCAN": 16.0, "HISS": 17.0, "r²SCAN": 14.0}}, {"charge": -2, "net_spin_μB": 2, "structure_in_HSE06": "One Al lies 0.30 Å from a 7-fold site of Hf, with 6 O at 1.85 to 2.24 Å. One Ta lies on a 7-fold site of Hf, with 7 O at 2.10 to 2.26 Å. Those two atoms are 3.32 Å apart.", "relaxation_is_a_rough_one_from_an_extended_curve_in": "r²SCAN", "relaxation_energy_eV": {"HSE06": 0.75, "DD-r²SCAN": 0.83, "HISS": 0.87, "r²SCAN": 0.66}, "phonon_energy_meV": {"HSE06": 42, "DD-r²SCAN": 45, "HISS": 45, "r²SCAN": 40}, "Huang_Rhys_factor": {"HSE06": 15.0, "DD-r²SCAN": 15.0, "HISS": 16.0, "r²SCAN": 13.0}}], "electron_capture": {"reaction": "Al_Hf–Ta_Hf(-1) + e⁻ → Al_Hf–Ta_Hf(-2)", "centre": "repulsive", "energy_released_eV": {"HSE06": 0.39, "DD-r²SCAN": 0.86, "HISS": 0.59, "r²SCAN": 0.11}, "barrier_on_the_curves_eV": {"HSE06": 0.05, "DD-r²SCAN": 0.0, "HISS": 0.02}, "Marcus's_barrier_eV": {"HSE06": 0.05, "DD-r²SCAN": 0.0, "HISS": 0.03, "r²SCAN": 0.13}, "absorbed_light_that_frees_the_carrier_eV": {"HSE06": 1.23, "DD-r²SCAN": 1.75, "HISS": 1.52, "r²SCAN": 0.85}, "doubts_on_the_cross_section": "With the coupling at Al_Hf–Ta_Hf(-1) instead, HSE06 gives 2.5e-17 cm².", "direct_multiphonon_cross_section_at_300_K_cm²": {"HSE06": 2.2e-18, "DD-r²SCAN": 1.2e-17, "HISS": 5e-18, "r²SCAN": 1e-19}, "its_range_among_the_hybrids_in_decades": 0.7, "in_HSE06": {"coupling_eV_per_u½Å": 0.014, "coupling_taken_at": "Al_Hf–Ta_Hf(-2)", "Sommerfeld_factor_at_300_K": 0.009, "coefficient_at_300_K_cm³_per_s": 2.1e-11, "cross_section_cm²": {"150 K": 4.7e-19, "450 K": 4.6e-18}, "its_activation_energy_near_300_K_eV": 0.05}}, "hole_capture": {"reaction": "Al_Hf–Ta_Hf(-2) + h⁺ → Al_Hf–Ta_Hf(-1)", "centre": "attractive", "energy_released_eV": {"HSE06": 5.33, "DD-r²SCAN": 5.72, "HISS": 5.98, "r²SCAN": 4.48}, "barrier_rests_on_an_extended_curve_in": "HSE06, DD-r²SCAN and r²SCAN", "barrier_on_the_curves_eV": {"HSE06": "over 2.5", "DD-r²SCAN": "over 2.5", "HISS": "over 2.5", "r²SCAN": "over 2.5"}, "Marcus's_barrier_eV": {"HSE06": "over 2.5", "DD-r²SCAN": "over 2.5", "HISS": "over 2.5", "r²SCAN": "over 2.5"}, "emitted_light_eV": {"HSE06": 4.49, "DD-r²SCAN": 4.83, "HISS": 5.06, "r²SCAN": 3.73}, "its_width_at_0_K_eV": {"HSE06": 0.52, "DD-r²SCAN": 0.54, "HISS": 0.55, "r²SCAN": 0.5}, "absorbed_light_that_frees_the_carrier_eV": {"DD-r²SCAN": 6.55}, "doubts_on_the_cross_section": "In HSE06 the capture releases over three times its relaxation energy, where one vibration gives far too little, and other routes usually take over. The coupling along the line is very weak, as it is where symmetry forbids it, so other vibrations, or a band just past the edge, may carry the capture. An attractive centre often captures much faster through its hydrogen-like states.", "direct_multiphonon_cross_section_at_300_K_cm²": {"HSE06": "under 1e-24", "DD-r²SCAN": "under 1e-24", "HISS": "under 1e-24", "r²SCAN": "under 1e-24"}, "in_HSE06": {"coupling_eV_per_u½Å": 0.0006, "coupling_taken_at": "Al_Hf–Ta_Hf(-1)", "Sommerfeld_factor_at_300_K": 30.0}}, "agreement_between_methods": {"the_level_lies": {"in the gap's upper half": "HSE06, DD-r²SCAN, HISS and r²SCAN"}, "the_lower_barrier_on_the_curves_is": {"the electron's": "HSE06, DD-r²SCAN, HISS and r²SCAN"}, "the_electron's_capture_is": {"not inverted": "HSE06, HISS and r²SCAN", "inverted": "DD-r²SCAN"}, "the_hole's_capture_is": {"inverted": "HSE06, DD-r²SCAN, HISS and r²SCAN"}, "range_of_λ_among_the_hybrids_as_percent_of_its_mean": 12}, "atoms_in_HSE06": {"orbital_that_takes_the_carrier": "By Löwdin's projections at x = 0.5 and one k-point, which can make like atoms differ, it has 68% on Ta1 (mostly d), and 2% on the half of the atoms that is furthest from the defect.", "bonds_and_near_distances_that_change_most_Å_from_-1_to_-2": ["O10–Al1 2.144 → 2.237", "O9–Hf2 2.264 → 2.171", "O9–Ta1 2.125 → 2.205", "O6–Ta1 2.061 → 2.137", "O5–Ta1 2.037 → 2.101", "O11–Hf1 2.237 → 2.180"], "columns": "atom | place at x = 0, in Å from the defect's middle | move to x = 1, in Å | moments at x = 0 and 1, in μB | Bader charges likewise", "nearest_atoms": ["Al1 | 1.37 0.17 -0.95 | 0.01 0.02 0.03 | 0.01 0.02 | 2.58 2.58", "Ta1 | -1.37 -0.17 0.95 | 0.04 0.01 0.00 | 0.69 1.30 | 2.69 2.27", "O1 | 2.92 -0.83 -0.86 | 0.02 0.02 -0.01 | 0.00 0.00 | -1.46 -1.46", "O2 | 1.99 0.90 0.71 | 0.04 0.01 0.00 | 0.00 0.01 | -1.44 -1.45", "O3 | 2.28 1.65 -1.86 | 0.01 0.00 0.00 | 0.00 0.00 | -1.46 -1.46", "O4 | 0.25 -1.22 0.00 | 0.07 0.00 -0.04 | 0.03 0.05 | -1.45 -1.48", "O5 | -2.14 -0.80 -0.83 | -0.03 -0.04 -0.03 | 0.01 0.03 | -1.34 -1.35", "O6 | -2.62 -1.60 1.76 | -0.01 -0.06 0.01 | 0.03 0.05 | -1.35 -1.36", "O7 | -3.11 0.92 0.73 | 0.00 0.02 -0.01 | 0.03 0.03 | -1.34 -1.35", "O8 | -0.27 1.28 -0.27 | 0.05 0.03 -0.02 | 0.01 0.03 | -1.46 -1.47", "O9 | -0.79 1.29 2.38 | 0.00 0.07 0.07 | 0.02 0.05 | -1.40 -1.42", "O10 | 0.59 -1.06 -2.53 | -0.01 -0.03 -0.05 | 0.00 0.00 | -1.46 -1.45", "O11 | -0.31 -1.18 2.62 | 0.06 -0.04 0.03 | 0.01 0.04 | -1.40 -1.42", "Hf1 | 0.78 -2.73 1.44 | -0.02 0.03 -0.01 | 0.02 0.07 | 2.76 2.74", "Hf2 | -1.86 2.86 3.62 | 0.01 -0.01 0.00 | 0.00 0.01 | 2.77 2.76"]}, "curves_in_HSE06": {"columns": "x | Q in u½Å | the cell's energy in eV above its own minimum, of Al_Hf–Ta_Hf(-1) | of Al_Hf–Ta_Hf(-2). Brackets mark a point that the curve leaves out, as one charge's electrons are changing their state there or before it, and a dash one that wasn't obtained.", "points": ["-2.27 | -3.45 | 2.433 | –", "-1.60 | -2.44 | 1.372 | –", "-1.04 | -1.59 | 0.597 | –", "-0.50 | -0.77 | 0.141 | (0.845)", "0.00 | 0.00 | 0.000 | 0.470", "0.25 | 0.38 | 0.034 | 0.270", "0.50 | 0.76 | 0.137 | 0.122", "0.75 | 1.14 | 0.308 | 0.031", "1.00 | 1.52 | 0.547 | 0.000", "1.53 | 2.34 | 1.281 | 0.144", "2.09 | 3.19 | 2.360 | 0.603", "2.66 | 4.05 | 3.783 | 1.402", "3.25 | 4.95 | (5.617) | 2.602"]}, "repeats": {"HSE06_in_96_sites_at_one_k_point": {"level_above_valence_band_eV": 5.32, "distance_u½Å": 1.51, "relaxation_energies_eV": [0.83, 0.76], "barriers_eV": {"electron": 0.05, "hole": "over 2.5"}, "sum_of_that_cell's_own_two_relaxation_energies_at_those_structures_eV": {"HSE06 in our DFT code": 0.938, "HSE06 in VASP 6.6.1, at 600 eV": 0.935}}}, "host_crystal": {"primitive_cell_Å": ["5.1136 0.0000 -0.0068", "0.0000 5.1816 0.0000", "-0.8647 0.0000 5.2237"], "supercell_matrix": [[-1, 2, -1], [1, 2, 1], [2, -1, -1]], "nearest_image_Å": 12.4, "means_over_directions_in_r²SCAN": {"optical_permittivity": 4.55, "static_permittivity": 17.6, "mean_longitudinal_optical_phonon_meV": 83}, "masses_of_one_band_and_valley_in_HSE06": {"electron": {"density_of_states": 1.6, "harmonic_mean": 1.3}, "hole": {"density_of_states": 3.1, "harmonic_mean": 2.7}}}, "notes_on_the_results": {"notes_with_values_in_HSE06_unless_they_name_another_method": ["This Al_Hf–Ta_Hf(-1) lies 0.06 eV above the lowest that was found at that charge, and so is metastable. The level between the two charges' lowest states is at 5.39 eV from the valence band's edge.", "In the search for starts this pair at -2 lay above its separated parts at every Fermi level, so there it isn't bound, and would last only while they can't move."]}, "run_times": ["HSE06 relaxation and search for lower electronic states in our DFT code, 4 runs (144 atoms): 41 to 54 s each on one H100.", "HSE06 in our DFT code: both charges' relaxations, the points of both curves, and the searches for lower electronic states, 2 runs (96 to 144 atoms): 190 to 378 s each on one H100.", "HSE06 relaxation of the perfect supercell, and band edges in the primitive cell, in our DFT code, 2 runs (96 to 144 atoms): 12 to 19 s each on one H200.", "HSE06 electron–phonon couplings with the band edges in our DFT code (144 atoms): 229 s on one H100.", "DD-r²SCAN in our DFT code: both charges' relaxations, the points of both curves, and the searches for lower electronic states (144 atoms): 437 s on one H100.", "DD-r²SCAN relaxation of the perfect supercell, and band edges in the primitive cell, in our DFT code (144 atoms): 17 s on one H200.", "HISS in our DFT code: both charges' relaxations, the points of both curves, and the searches for lower electronic states (144 atoms): 422 s on one H100.", "HISS relaxation of the perfect supercell, and band edges in the primitive cell, in our DFT code (144 atoms): 49 s on one H200.", "r²SCAN in our DFT code: both charges' relaxations, the points of both curves, and the searches for lower electronic states (144 atoms): 1,815 s on 32 vCPUs (AMD EPYC 9755).", "r²SCAN relaxation of the perfect supercell, and band edges in the primitive cell, in our DFT code (144 atoms): 20 s on 32 vCPUs (AMD EPYC)."]}